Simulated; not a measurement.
{"formula": "Sc3As2S", "space_group": "P-3m1", "property": "surface energy and work function", "of": {"face": "(0 0 0 1)", "termination": "half a plane of S, with Sc at 1.54 Å beneath it as cut"}, "method": {"name": "r²SCAN on a slab", "program": "dft", "known_error": "In our r²SCAN tests, work functions were 0.2 eV too low on average and up to 0.7 (37 faces of 16 crystals), and five elements' mean surface energies within 21% of measurement; compounds' are untested."}, "notes": ["The surface stress is rough: in our test on one face of a metal, it went from 0.8 to 1.9 N/m with the mesh and the thickness.", "The cut leaves half of one plane on each side, and a face that ends in a whole plane can have very different values.", "The cut breaks 23.8 Sc–S (2.69 Å) bonds per nm², for the two new faces together.", "The slab is bare and stoichiometric. A learned potential (PET-OMat) chose its cut and starting positions, from which r²SCAN relaxed it. A reconstruction may have been missed, and no other thickness was tried."], "structure": {"cell": {"a": 3.813, "c": 9.339}, "sites": [["Sc", "1a", 0, 0, 0], ["Sc", "2d", "1/3", "2/3", 0.3345], ["As", "2d", "1/3", "2/3", 0.8293], ["S", "1b", 0, 0, 0.5]], "relaxed_in": "r²SCAN", "starting_structure": "a calculated one from the Open Quantum Materials Database", "slab": {"atoms": 24, "thickness_A": 18.7, "surface_cell": {"a": 3.81, "b": 6.6, "gamma": 90.0}}}, "values": {"surface_energy_J_per_m2": 1.3, "work_function_eV": 4.25, "tensile_surface_stress_averaged_over_directions_N_per_m": -1.1, "outer_atoms_move_out_from_slab_middle_A": {"S": -0.13}}, "ground_state": {"method": "r²SCAN", "program": "dft", "energy_above_hull_meV_per_atom": 12, "magnetic_order": "none"}, "notes_on_the_results": {"notes": ["The remaining notes are on the crystal's structure and ground state.", "The crystal lies 12 meV per atom above another structure of this formula, one from OQMD in space group Immm."]}, "run_times": {"this_property": ["The learned potential PET-OMat, first guess at the structure, which DFT may not use (6 atoms): 9 s on 4 vCPUs (AMD EPYC).", "The learned potential PET-OMat, screening and relaxations of candidate slabs, 3 runs (at most 112 atoms): from 20 s (1 face) to 2.9 min (14 faces) on 16 vCPUs (AMD EPYC), summing to 3.9 min.", "r²SCAN relaxation in a fixed cell, 3 runs (cell with vacuum): from 29 s (24 atoms, 60 k-points, 5 steps) to 68 s (30 atoms, 40 k-points, 5 steps) on 16 vCPUs, summing to 2.6 min.", "r²SCAN single point, 4 runs: from 30 s (24 atoms, 135 k-points, cell with vacuum) to 69 s (30 atoms, 90 k-points, cell with vacuum) on 16 vCPUs, summing to 3.4 min.", "r²SCAN single point, 2 runs (6 atoms): 72 s (1,800 k-points) and 78 s (1,875 k-points) on 4 vCPUs (AMD EPYC).", "Together these used 2.8 vCPU-hours.", "These runs were for 3 cuts of its faces together."]}}